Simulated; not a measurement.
{"formula": "Sr3Ta2O8", "space_group": "R-3m", "property": "infrared spectrum", "method": {"name": "r²SCAN, from the harmonic vibrations at Γ and the Born charges", "program": "dft", "known_error": "In our tests of r²SCAN on 200 measured infrared and Raman lines of 41 crystals, half of the frequencies were within 1.6% and nine in ten within 7%, soft ones worst, but no intensity was compared with a measurement."}, "notes": ["By symmetry, the optical modes are 5A1g + 6Eg, seen in Raman spectra alone; 5A2u + 6Eu, seen in infrared spectra alone; and A1u + A2g, seen in neither.", "Only a few kinds of bond are examined in naming a mode's motion, so it may also stretch others.", "The lines are at their harmonic, transverse frequencies, and a negative one is imaginary. Stability away from Γ wasn't calculated. Intensities are areas, averaged over directions and for a mole of the formula as it's written. A relative one has the largest as 100, and is null where symmetry forbids the line. Brackets give the direction of the field that is absorbed. Only the main shares of the kinetic energy are given.", "The values leave out spin–orbit coupling.", "The remaining notes are on the crystal's structure and ground state.", "In a wide-gap oxide of Ti, V, Nb, Ta, Mo or W, the gap in r²SCAN is typically 0 to 15% below the measured edge of absorption, by our tests."], "caution": "Some of these results are doubtful; see the notes after them.", "values": {"infrared_active_lines": 11, "strongest_line_cm-1": null, "as_calculated_for_the_unstable_structure": {"strongest_line_cm-1": 728, "its_intensity_km_per_mol": 3567, "total_intensity_km_per_mol": 7908, "highest_polar_longitudinal_frequency_cm-1": 916, "lines": [{"frequency_cm-1": -101, "symmetry": "A2g", "relative_intensity": null, "raman_active": false, "kinetic_energy": "O 100%", "motion": "turns TaO₄ groups"}, {"frequency_cm-1": -30, "symmetry": "Eu (⊥ c)", "relative_intensity": 4, "raman_active": false, "kinetic_energy": "Sr 54%, O 45%"}, {"frequency_cm-1": 14, "symmetry": "A1u", "relative_intensity": null, "raman_active": false, "kinetic_energy": "O 100%", "motion": "turns TaO₄ groups"}, {"frequency_cm-1": 58, "symmetry": "Eu (⊥ c)", "relative_intensity": 23, "raman_active": false, "kinetic_energy": "Sr 65%, O 26%"}, {"frequency_cm-1": 69, "symmetry": "Eg", "relative_intensity": null, "raman_active": true, "kinetic_energy": "Ta 49%, Sr 31%, O 20%", "motion": "shifts TaO₄ groups"}, {"frequency_cm-1": 104, "symmetry": "A1g", "relative_intensity": null, "raman_active": true, "kinetic_energy": "Ta 60%, Sr 29%", "motion": "shifts TaO₄ groups"}, {"frequency_cm-1": 111, "symmetry": "Eg", "relative_intensity": null, "raman_active": true, "kinetic_energy": "Sr 43%, O 35%, Ta 22%"}, {"frequency_cm-1": 136, "symmetry": "Eg", "relative_intensity": null, "raman_active": true, "kinetic_energy": "O 73%, Sr 20%", "motion": "turns TaO₄ groups"}, {"frequency_cm-1": 139, "symmetry": "A2u (∥ c)", "relative_intensity": 3, "raman_active": false, "kinetic_energy": "Sr 81%, Ta 17%"}, {"frequency_cm-1": 165, "symmetry": "Eu (⊥ c)", "relative_intensity": 2, "raman_active": false, "kinetic_energy": "O 53%, Sr 39%"}, {"frequency_cm-1": 193, "symmetry": "A1g", "relative_intensity": null, "raman_active": true, "kinetic_energy": "Sr 71%, Ta 25%"}, {"frequency_cm-1": 205, "symmetry": "A2u (∥ c)", "relative_intensity": 2, "raman_active": false, "kinetic_energy": "Sr 77%, Ta 19%"}, {"frequency_cm-1": 257, "symmetry": "Eu (⊥ c)", "relative_intensity": 8, "raman_active": false, "kinetic_energy": "O 70%, Ta 24%", "motion": "bends TaO₄ groups"}, {"frequency_cm-1": 289, "symmetry": "Eg", "relative_intensity": null, "raman_active": true, "kinetic_energy": "O 96%", "motion": "bends TaO₄ groups"}, {"frequency_cm-1": 297, "symmetry": "A2u (∥ c)", "relative_intensity": 24, "raman_active": false, "kinetic_energy": "O 87%", "motion": "bends TaO₄ groups"}, {"frequency_cm-1": 324, "symmetry": "Eg", "relative_intensity": null, "raman_active": true, "kinetic_energy": "O 88%", "motion": "bends TaO₄ groups"}, {"frequency_cm-1": 343, "symmetry": "Eu (⊥ c)", "relative_intensity": 0, "raman_active": false, "kinetic_energy": "O 100%", "motion": "bends TaO₄ groups"}, {"frequency_cm-1": 396, "symmetry": "A1g", "relative_intensity": null, "raman_active": true, "kinetic_energy": "O 96%", "motion": "bends TaO₄ groups"}, {"frequency_cm-1": 725, "symmetry": "Eg", "relative_intensity": null, "raman_active": true, "kinetic_energy": "O 89%", "motion": "stretches Ta–O antisymmetrically"}, {"frequency_cm-1": 728, "symmetry": "Eu (⊥ c)", "relative_intensity": 100, "raman_active": false, "kinetic_energy": "O 89%", "motion": "stretches Ta–O antisymmetrically"}, {"frequency_cm-1": 780, "symmetry": "A1g", "relative_intensity": null, "raman_active": true, "kinetic_energy": "O 89%", "motion": "stretches Ta–O antisymmetrically"}, {"frequency_cm-1": 782, "symmetry": "A2u (∥ c)", "relative_intensity": 52, "raman_active": false, "kinetic_energy": "O 91%", "motion": "stretches Ta–O antisymmetrically"}, {"frequency_cm-1": 897, "symmetry": "A1g", "relative_intensity": null, "raman_active": true, "kinetic_energy": "O 100%", "motion": "stretches Ta–O symmetrically"}, {"frequency_cm-1": 902, "symmetry": "A2u (∥ c)", "relative_intensity": 3, "raman_active": false, "kinetic_energy": "O 99%", "motion": "stretches Ta–O symmetrically"}]}}, "structure": {"cell": {"a": 5.939, "c": 20.08}, "sites": [["Sr", "3a", 0, 0, 0], ["Sr", "6c", 0, 0, 0.1941], ["Ta", "6c", 0, 0, 0.4039], ["O", "6c", 0, 0, 0.3127], ["O", "18h", 0.1631, 0.8369, 0.1007]], "relaxed_in": "r²SCAN", "starting_structure": "a calculated one from the Alexandria database"}, "ground_state": {"method": "r²SCAN", "program": "dft", "energy_above_hull_meV_per_atom": 95, "magnetic_order": "none"}, "notes_on_the_results": {"notes": ["No line or strength counts as a value, since the structure is unstable.", "The Born charges, as means over directions and each element's atoms, are 2.73 for Sr, 3.67 for Ta and −1.94 for O. A line's dipole needn't follow from the mean Born charges, since their principal values run from −3.34 to −1.16 for O.", "An imaginary frequency means that in r²SCAN the crystal would distort along that vibration. Moving the atoms along the vibration at 101i cm⁻¹ would lower the space group to R-3.", "The remaining notes are on the crystal's structure and ground state.", "Another structure of this formula, one from the Materials Project in space group C2/c, lies 27 meV per atom below the crystal."]}, "run_times": {"this_property": ["r²SCAN DFPT Γ-point phonons, permittivity and Born charges with their ground state (13 atoms, 4×4×4 k-mesh, further k-points of its own for the field's response): 16 s on 16 vCPUs (AMD EPYC)."]}}